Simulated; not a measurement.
{"series": "Core levels after adsorption of AcOH on bare oxides", "what_changes": "the oxide", "about": "These values are gathered from the members' own records, and the series may have further members that aren't given here. A pair of members is compared in the methods that have both. The methods disagree on it if two put it in opposite orders, each by more than any stated margin, and it's otherwise too close to tell if one is within that margin. Signs are counted likewise. A percentage is null where the mean size is within the margin. Agreement between methods doesn't show that they're right.", "quantities": [{"quantity": "shift from free AcOH's O bonded to H and C, in eV", "methods_and_checks": ["Plane-wave PAW DFT in VASP 6.6.1, as the difference of total energies with and without a core hole, corrected on a surface for the hole's periodic images. Each functional takes the same structure, which r²SCAN+rVV10 in our DFT code relaxed, mostly from a learned potential's proposal. Each element's binding energies are tied to one measured line, so the functionals' agreement on their size shows little, and it's their changes between members that test them. The runs have a frozen core, and on our test molecules r²SCAN's 2p shifts of Al, Si, P and S were on average 6 to 7% larger than all-electron PySCF's, by up to 0.6 eV, and some metals' were off by as large a share or more. A small shift whose initial- and final-state parts nearly cancel can be off by a larger one. A member with unlike atoms of an element gives the sort that its note names. Unless the quantity names an element, that atom can be of another element from one member to the next, as the one that binds comes first. Outside metals each face has its own zero, its vacuum level, so a change of binding energy between faces includes that of their potentials, and spectra wouldn't show it as it stands. Members can differ in their site and coverage, and their own records have the known errors."], "members": [{"member": "bare MgO(100)", "note": "1s of O in AcOH, bonded to H and C; counted from free AcOH's O bonded to H and C; its own record has a doubt. Its energy was slow to settle, probably as electrons drifted into a level that the hole pulls down, so every functional's value may include some or all of that transfer.", "HSE06": -0.05, "PBEsol": -0.23}, {"member": "bare α-Al₂O₃(0001)", "note": "1s of O in AcOH, bonded to H and C; counted from free AcOH's O bonded to H and C; its own record has a doubt. Its energy was slow to settle, probably as electrons drifted into a level that the hole pulls down, so every functional's value may include some or all of that transfer.", "HSE06": 0.94, "PBEsol": 0.71}, {"member": "bare anatase TiO₂(101)", "note": "1s of O in AcOH, bonded to H and C; counted from free AcOH's O bonded to H and C", "r²SCAN": -1.15, "HSE06": -1.1, "PBEsol": -1.21}, {"member": "bare Cu₂O(111)", "note": "1s of O in AcOH, bonded to H and C; counted from free AcOH's O bonded to H and C; its own record has a doubt; its sort is unchecked against measurements. Its energy was slow to settle, probably as electrons drifted into a level that the hole pulls down, so every functional's value may include some or all of that transfer.", "r²SCAN": -1.56, "HSE06": -1.49, "PBEsol": -1.6}, {"member": "bare β-Ga₂O₃(010)", "note": "1s of O in AcOH, bonded to H and C; counted from free AcOH's O bonded to H and C; its sort is unchecked against measurements", "r²SCAN": -2.62, "HSE06": -2.66, "PBEsol": -2.61}, {"member": "bare monoclinic ZrO₂(-111)", "note": "1s of O in AcOH, bonded to H and C, and to Zr of the surface; counted from free AcOH's O bonded to H and C; its sort is unchecked against measurements", "r²SCAN": -1.74, "HSE06": -1.71, "PBEsol": -1.72}, {"member": "bare bixbyite In₂O₃(111)", "note": "1s of O in AcOH, bonded to H and C; counted from free AcOH's O bonded to H and C", "r²SCAN": -3.11, "HSE06": -3.17, "PBEsol": -3.05}, {"member": "bare hexagonal La₂O₃(0001)", "note": "1s of O in AcOH, bonded to H and C, and to La of the surface; counted from free AcOH's O bonded to H and C; its own record has a doubt; its sort is unchecked against measurements. Its energy was slow to settle, as La₂O₃'s is without a hole too.", "r²SCAN": -3.19, "HSE06": -3.16, "PBEsol": -3.15}, {"member": "bare monoclinic HfO₂(-111)", "note": "1s of O in AcOH, bonded to H and C, and to Hf of the surface; counted from free AcOH's O bonded to H and C; its sort is unchecked against measurements", "r²SCAN": -2.05, "HSE06": -2.05, "PBEsol": -2.03}]}, {"quantity": "shift from free AcOH's C bonded to 3 H and C, in eV", "methods_and_checks": ["Plane-wave PAW DFT in VASP 6.6.1, as the difference of total energies with and without a core hole, corrected on a surface for the hole's periodic images. Each functional takes the same structure, which r²SCAN+rVV10 in our DFT code relaxed, mostly from a learned potential's proposal. Each element's binding energies are tied to one measured line, so the functionals' agreement on their size shows little, and it's their changes between members that test them. The runs have a frozen core, and on our test molecules r²SCAN's 2p shifts of Al, Si, P and S were on average 6 to 7% larger than all-electron PySCF's, by up to 0.6 eV, and some metals' were off by as large a share or more. A small shift whose initial- and final-state parts nearly cancel can be off by a larger one. A member with unlike atoms of an element gives the sort that its note names. Unless the quantity names an element, that atom can be of another element from one member to the next, as the one that binds comes first. Outside metals each face has its own zero, its vacuum level, so a change of binding energy between faces includes that of their potentials, and spectra wouldn't show it as it stands. Members can differ in their site and coverage, and their own records have the known errors."], "members": [{"member": "bare MgO(100)", "note": "1s of C in AcOH, bonded to 3 H and C; counted from free AcOH's C bonded to 3 H and C", "r²SCAN": -0.65, "HSE06": -0.63, "PBEsol": -0.74}, {"member": "bare α-Al₂O₃(0001)", "note": "1s of C in AcOH, bonded to 3 H and C; counted from free AcOH's C bonded to 3 H and C", "HSE06": -0.35, "PBEsol": -0.43}, {"member": "bare anatase TiO₂(101)", "note": "1s of C in AcOH, bonded to 3 H and C; counted from free AcOH's C bonded to 3 H and C", "r²SCAN": -0.42, "HSE06": -0.37, "PBEsol": -0.49}, {"member": "bare Cu₂O(111)", "note": "1s of C in AcOH, bonded to 3 H and C; counted from free AcOH's C bonded to 3 H and C; its own record has a doubt; its sort is unchecked against measurements. Its energy was slow to settle, probably as electrons drifted into a level that the hole pulls down, so every functional's value may include some or all of that transfer.", "HSE06": -0.33, "PBEsol": -0.48}, {"member": "bare β-Ga₂O₃(010)", "note": "1s of C in AcOH, bonded to 3 H and C; counted from free AcOH's C bonded to 3 H and C; its sort is unchecked against measurements", "r²SCAN": -1.34, "HSE06": -1.36, "PBEsol": -1.34}, {"member": "bare monoclinic ZrO₂(-111)", "note": "1s of C in AcOH, bonded to 3 H and C; counted from free AcOH's C bonded to 3 H and C; its sort is unchecked against measurements", "r²SCAN": -1.33, "HSE06": -1.34, "PBEsol": -1.34}, {"member": "bare bixbyite In₂O₃(111)", "note": "1s of C in AcOH, bonded to 3 H and C; counted from free AcOH's C bonded to 3 H and C", "r²SCAN": -2.43, "HSE06": -2.5, "PBEsol": -2.36}, {"member": "bare hexagonal La₂O₃(0001)", "note": "1s of C in AcOH, bonded to 3 H and C; counted from free AcOH's C bonded to 3 H and C; its own record has a doubt; its sort is unchecked against measurements. Its energy was slow to settle, as La₂O₃'s is without a hole too.", "r²SCAN": -2.25, "HSE06": -2.25, "PBEsol": -2.25}, {"member": "bare monoclinic HfO₂(-111)", "note": "1s of C in AcOH, bonded to 3 H and C; counted from free AcOH's C bonded to 3 H and C; its sort is unchecked against measurements", "r²SCAN": -1.5, "HSE06": -1.5, "PBEsol": -1.49}]}, {"quantity": "shift from the substrate's own line, of a surface atom that the species has changed, in eV", "methods_and_checks": ["Plane-wave PAW DFT in VASP 6.6.1, as the difference of total energies with and without a core hole, corrected on a surface for the hole's periodic images. Each functional takes the same structure, which r²SCAN+rVV10 in our DFT code relaxed, mostly from a learned potential's proposal. Each element's binding energies are tied to one measured line, so the functionals' agreement on their size shows little, and it's their changes between members that test them. The runs have a frozen core, and on our test molecules r²SCAN's 2p shifts of Al, Si, P and S were on average 6 to 7% larger than all-electron PySCF's, by up to 0.6 eV, and some metals' were off by as large a share or more. A small shift whose initial- and final-state parts nearly cancel can be off by a larger one. A member with unlike atoms of an element gives the sort that its note names. Unless the quantity names an element, that atom can be of another element from one member to the next, as the one that binds comes first. Outside metals each face has its own zero, its vacuum level, so a change of binding energy between faces includes that of their potentials, and spectra wouldn't show it as it stands. Members can differ in their site and coverage, and their own records have the known errors."], "members": [{"member": "bare MgO(100)", "note": "2p3/2 of surface Mg bonded to 5 O, and to O of the species", "r²SCAN": 0.57, "HSE06": 0.63, "PBEsol": 0.58}, {"member": "bare α-Al₂O₃(0001)", "note": "2p3/2 of surface Al bonded to 3 O, and to O of the species", "r²SCAN": -0.16, "HSE06": -0.09, "PBEsol": -0.03}, {"member": "bare anatase TiO₂(101)", "note": "2p3/2 of surface Ti bonded to 5 O, and to O of the species", "r²SCAN": 0.15, "HSE06": 0.15}, {"member": "bare Cu₂O(111)", "note": "2p3/2 of surface Cu bonded to O, and to O of the species; its own record has a doubt; its sort is unchecked against measurements", "r²SCAN": 0.27, "HSE06": 0.29, "PBEsol": 0.28}, {"member": "bare β-Ga₂O₃(010)", "note": "2p3/2 of surface Ga bonded to 3 O, and to O of the species; its sort is unchecked against measurements", "r²SCAN": 0.23, "HSE06": 0.23, "PBEsol": 0.26}, {"member": "bare monoclinic ZrO₂(-111)", "note": "3d5/2 of surface Zr bonded to 6 O, and to O of the species; its sort is unchecked against measurements", "r²SCAN": -0.09, "HSE06": -0.09, "PBEsol": -0.09}, {"member": "bare bixbyite In₂O₃(111)", "note": "3d5/2 of surface In bonded to 5 O, and to O of the species", "r²SCAN": -0.26, "HSE06": -0.29, "PBEsol": -0.2}, {"member": "bare hexagonal La₂O₃(0001)", "note": "1s of surface O bonded to 3 La, and to C of the species; its own record has a doubt; its sort is unchecked against measurements. Its energy was slow to settle, as La₂O₃'s is without a hole too.", "r²SCAN": 2.08, "HSE06": 2.14, "PBEsol": 1.93}, {"member": "bare monoclinic HfO₂(-111)", "note": "4f7/2 of surface Hf bonded to 6 O, and to O of the species; its sort is unchecked against measurements", "r²SCAN": 0.04, "HSE06": 0.05, "PBEsol": 0.03}]}, {"quantity": "O 1s binding energy from the clean face's vacuum level, in eV", "methods_and_checks": ["Plane-wave PAW DFT in VASP 6.6.1, as the difference of total energies with and without a core hole, corrected on a surface for the hole's periodic images. Each functional takes the same structure, which r²SCAN+rVV10 in our DFT code relaxed, mostly from a learned potential's proposal. Each element's binding energies are tied to one measured line, so the functionals' agreement on their size shows little, and it's their changes between members that test them. The runs have a frozen core, and on our test molecules r²SCAN's 2p shifts of Al, Si, P and S were on average 6 to 7% larger than all-electron PySCF's, by up to 0.6 eV, and some metals' were off by as large a share or more. A small shift whose initial- and final-state parts nearly cancel can be off by a larger one. A member with unlike atoms of an element gives the sort that its note names. Unless the quantity names an element, that atom can be of another element from one member to the next, as the one that binds comes first. Outside metals each face has its own zero, its vacuum level, so a change of binding energy between faces includes that of their potentials, and spectra wouldn't show it as it stands. Members can differ in their site and coverage, and their own records have the known errors."], "members": [{"member": "bare α-Al₂O₃(0001)", "note": "1s of O in AcOH, bonded to C, and to Al of the surface; its own record has a doubt. Its energy was slow to settle, probably as electrons drifted into a level that the hole pulls down, so every functional's value may include some or all of that transfer.", "HSE06": 539.33}, {"member": "bare anatase TiO₂(101)", "note": "1s of O in AcOH, bonded to C, and to Ti of the surface", "r²SCAN": 537.93, "HSE06": 537.97, "PBEsol": 537.91}, {"member": "bare Cu₂O(111)", "note": "1s of O in AcOH, bonded to C, and to Cu of the surface; its own record has a doubt; its sort is unchecked against measurements", "r²SCAN": 538.02, "HSE06": 538.05, "PBEsol": 538.05}, {"member": "bare β-Ga₂O₃(010)", "note": "1s of O in AcOH, bonded to C, and to 2 Ga of the surface; its sort is unchecked against measurements", "r²SCAN": 537.32, "HSE06": 537.28, "PBEsol": 537.4}, {"member": "bare monoclinic ZrO₂(-111)", "note": "1s of O in AcOH, bonded to C, and to Zr of the surface; its sort is unchecked against measurements", "r²SCAN": 536.33, "HSE06": 536.33, "PBEsol": 536.43}, {"member": "bare bixbyite In₂O₃(111)", "note": "1s of O in AcOH, bonded to C, and to In of the surface", "r²SCAN": 535.19, "HSE06": 535.11, "PBEsol": 535.35}, {"member": "bare hexagonal La₂O₃(0001)", "note": "1s of O in AcOH, bonded to C, and to 2 La of the surface; its own record has a doubt; its sort is unchecked against measurements. Its energy was slow to settle, as La₂O₃'s is without a hole too.", "r²SCAN": 534.89, "HSE06": 534.86, "PBEsol": 535.03}, {"member": "bare monoclinic HfO₂(-111)", "note": "1s of O in AcOH, bonded to C, and to Hf of the surface; its sort is unchecked against measurements", "r²SCAN": 536.27, "HSE06": 536.22, "PBEsol": 536.37}]}, {"quantity": "shift from free AcOH's O bonded to C, in eV", "methods_and_checks": ["Plane-wave PAW DFT in VASP 6.6.1, as the difference of total energies with and without a core hole, corrected on a surface for the hole's periodic images. Each functional takes the same structure, which r²SCAN+rVV10 in our DFT code relaxed, mostly from a learned potential's proposal. Each element's binding energies are tied to one measured line, so the functionals' agreement on their size shows little, and it's their changes between members that test them. The runs have a frozen core, and on our test molecules r²SCAN's 2p shifts of Al, Si, P and S were on average 6 to 7% larger than all-electron PySCF's, by up to 0.6 eV, and some metals' were off by as large a share or more. A small shift whose initial- and final-state parts nearly cancel can be off by a larger one. A member with unlike atoms of an element gives the sort that its note names. Unless the quantity names an element, that atom can be of another element from one member to the next, as the one that binds comes first. Outside metals each face has its own zero, its vacuum level, so a change of binding energy between faces includes that of their potentials, and spectra wouldn't show it as it stands. Members can differ in their site and coverage, and their own records have the known errors."], "members": [{"member": "bare α-Al₂O₃(0001)", "note": "1s of O in AcOH, bonded to C, and to Al of the surface; counted from free AcOH's O bonded to C; its own record has a doubt. Its energy was slow to settle, probably as electrons drifted into a level that the hole pulls down, so every functional's value may include some or all of that transfer.", "HSE06": 1.14, "PBEsol": 0.98}, {"member": "bare anatase TiO₂(101)", "note": "1s of O in AcOH, bonded to C, and to Ti of the surface; counted from free AcOH's O bonded to C", "r²SCAN": -0.26, "HSE06": -0.23, "PBEsol": -0.35}, {"member": "bare Cu₂O(111)", "note": "1s of O in AcOH, bonded to C, and to Cu of the surface; counted from free AcOH's O bonded to C; its own record has a doubt; its sort is unchecked against measurements", "r²SCAN": -0.17, "HSE06": -0.15, "PBEsol": -0.21}, {"member": "bare β-Ga₂O₃(010)", "note": "1s of O in AcOH, bonded to C, and to 2 Ga of the surface; counted from free AcOH's O bonded to C; its sort is unchecked against measurements", "HSE06": -0.91, "PBEsol": -0.86}, {"member": "bare monoclinic ZrO₂(-111)", "note": "1s of O in AcOH, bonded to C, and to Zr of the surface; counted from free AcOH's O bonded to C; its sort is unchecked against measurements", "HSE06": -1.87, "PBEsol": -1.83}, {"member": "bare bixbyite In₂O₃(111)", "note": "1s of O in AcOH, bonded to C, and to In of the surface; counted from free AcOH's O bonded to C", "HSE06": -3.08, "PBEsol": -2.91}, {"member": "bare hexagonal La₂O₃(0001)", "note": "1s of O in AcOH, bonded to C, and to 2 La of the surface; counted from free AcOH's O bonded to C; its own record has a doubt; its sort is unchecked against measurements. Its energy was slow to settle, as La₂O₃'s is without a hole too.", "HSE06": -3.34, "PBEsol": -3.23}, {"member": "bare monoclinic HfO₂(-111)", "note": "1s of O in AcOH, bonded to C, and to Hf of the surface; counted from free AcOH's O bonded to C; its sort is unchecked against measurements", "HSE06": -1.98, "PBEsol": -1.89}]}, {"quantity": "C 1s binding energy from the clean face's vacuum level, in eV", "methods_and_checks": ["Plane-wave PAW DFT in VASP 6.6.1, as the difference of total energies with and without a core hole, corrected on a surface for the hole's periodic images. Each functional takes the same structure, which r²SCAN+rVV10 in our DFT code relaxed, mostly from a learned potential's proposal. Each element's binding energies are tied to one measured line, so the functionals' agreement on their size shows little, and it's their changes between members that test them. The runs have a frozen core, and on our test molecules r²SCAN's 2p shifts of Al, Si, P and S were on average 6 to 7% larger than all-electron PySCF's, by up to 0.6 eV, and some metals' were off by as large a share or more. A small shift whose initial- and final-state parts nearly cancel can be off by a larger one. A member with unlike atoms of an element gives the sort that its note names. Unless the quantity names an element, that atom can be of another element from one member to the next, as the one that binds comes first. Outside metals each face has its own zero, its vacuum level, so a change of binding energy between faces includes that of their potentials, and spectra wouldn't show it as it stands. Members can differ in their site and coverage, and their own records have the known errors."], "members": [{"member": "bare anatase TiO₂(101)", "note": "1s of C in AcOH, bonded to 2 O and C; its own record has a doubt. Its energy was slow to settle, probably as electrons drifted into a level that the hole pulls down, so every functional's value may include some or all of that transfer.", "HSE06": 295.26, "PBEsol": 294.69}, {"member": "bare Cu₂O(111)", "note": "1s of C in AcOH, bonded to 2 O and C; its own record has a doubt; its sort is unchecked against measurements. Its energy was slow to settle, probably as electrons drifted into a level that the hole pulls down, so every functional's value may include some or all of that transfer.", "r²SCAN": 293.4, "HSE06": 294.09, "PBEsol": 293.33}, {"member": "bare β-Ga₂O₃(010)", "note": "1s of C in AcOH, bonded to 2 O and C, and to O of the surface; its sort is unchecked against measurements", "r²SCAN": 294.73, "HSE06": 294.88, "PBEsol": 294.66}, {"member": "bare monoclinic ZrO₂(-111)", "note": "1s of C in AcOH, bonded to 2 O and C, and to O of the surface; its sort is unchecked against measurements", "r²SCAN": 294.45, "HSE06": 294.65, "PBEsol": 294.39}, {"member": "bare bixbyite In₂O₃(111)", "note": "1s of C in AcOH, bonded to 2 O and C, and to O of the surface", "r²SCAN": 293.22, "HSE06": 293.32, "PBEsol": 293.24}, {"member": "bare hexagonal La₂O₃(0001)", "note": "1s of C in AcOH, bonded to 2 O and C, and to O and La of the surface; its own record has a doubt; its sort is unchecked against measurements. Its energy was slow to settle, as La₂O₃'s is without a hole too.", "r²SCAN": 293.15, "HSE06": 293.32, "PBEsol": 293.12}, {"member": "bare monoclinic HfO₂(-111)", "note": "1s of C in AcOH, bonded to 2 O and C, and to O of the surface; its sort is unchecked against measurements", "r²SCAN": 294.36, "HSE06": 294.58, "PBEsol": 294.29}]}, {"quantity": "shift from free AcOH's C bonded to 2 O and C, in eV", "methods_and_checks": ["Plane-wave PAW DFT in VASP 6.6.1, as the difference of total energies with and without a core hole, corrected on a surface for the hole's periodic images. Each functional takes the same structure, which r²SCAN+rVV10 in our DFT code relaxed, mostly from a learned potential's proposal. Each element's binding energies are tied to one measured line, so the functionals' agreement on their size shows little, and it's their changes between members that test them. The runs have a frozen core, and on our test molecules r²SCAN's 2p shifts of Al, Si, P and S were on average 6 to 7% larger than all-electron PySCF's, by up to 0.6 eV, and some metals' were off by as large a share or more. A small shift whose initial- and final-state parts nearly cancel can be off by a larger one. A member with unlike atoms of an element gives the sort that its note names. Unless the quantity names an element, that atom can be of another element from one member to the next, as the one that binds comes first. Outside metals each face has its own zero, its vacuum level, so a change of binding energy between faces includes that of their potentials, and spectra wouldn't show it as it stands. Members can differ in their site and coverage, and their own records have the known errors."], "members": [{"member": "bare anatase TiO₂(101)", "note": "1s of C in AcOH, bonded to 2 O and C; counted from free AcOH's C bonded to 2 O and C; its own record has a doubt. Its energy was slow to settle, probably as electrons drifted into a level that the hole pulls down, so every functional's value may include some or all of that transfer.", "HSE06": -0.22, "PBEsol": -0.48}, {"member": "bare Cu₂O(111)", "note": "1s of C in AcOH, bonded to 2 O and C; counted from free AcOH's C bonded to 2 O and C; its own record has a doubt; its sort is unchecked against measurements. Its energy was slow to settle, probably as electrons drifted into a level that the hole pulls down, so every functional's value may include some or all of that transfer.", "r²SCAN": -1.86, "HSE06": -1.38, "PBEsol": -1.83}, {"member": "bare β-Ga₂O₃(010)", "note": "1s of C in AcOH, bonded to 2 O and C, and to O of the surface; counted from free AcOH's C bonded to 2 O and C; its sort is unchecked against measurements", "r²SCAN": -0.53, "HSE06": -0.6, "PBEsol": -0.51}, {"member": "bare monoclinic ZrO₂(-111)", "note": "1s of C in AcOH, bonded to 2 O and C, and to O of the surface; counted from free AcOH's C bonded to 2 O and C; its sort is unchecked against measurements", "r²SCAN": -0.81, "HSE06": -0.83, "PBEsol": -0.78}, {"member": "bare bixbyite In₂O₃(111)", "note": "1s of C in AcOH, bonded to 2 O and C, and to O of the surface; counted from free AcOH's C bonded to 2 O and C", "r²SCAN": -2.04, "HSE06": -2.15, "PBEsol": -1.93}, {"member": "bare hexagonal La₂O₃(0001)", "note": "1s of C in AcOH, bonded to 2 O and C, and to O and La of the surface; counted from free AcOH's C bonded to 2 O and C; its own record has a doubt; its sort is unchecked against measurements. Its energy was slow to settle, as La₂O₃'s is without a hole too.", "r²SCAN": -2.11, "HSE06": -2.15, "PBEsol": -2.04}, {"member": "bare monoclinic HfO₂(-111)", "note": "1s of C in AcOH, bonded to 2 O and C, and to O of the surface; counted from free AcOH's C bonded to 2 O and C; its sort is unchecked against measurements", "r²SCAN": -0.89, "HSE06": -0.9, "PBEsol": -0.88}]}]}